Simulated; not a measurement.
{"material": "amorphous SiO₂/largely crystalline HfO₂ with an oxide layer of 75% Sn and 25% Y", "family": "dipole layers between amorphous silica and largely crystalline hafnia", "design": {"dopant": "Sn", "codopant": "Y", "share": 25}, "added_cations_1e14_per_cm2": {"Sn": 5.44, "Y": 1.81}, "method": "Learned potentials made this structure. NEP89 quenched the two films, and PET-MAD relaxed them, and then, with every mass set to 25 u, melted the middle of the stack at 5000 K, held it at 3200 K for 4.5 ps, cooled it to 1400 K in 9 ps and then to 100 K, and relaxed it. r²SCAN at 500 eV (PAW, Γ point, dipole correction) then relaxed it for up to 12 steps, towards 0.12 eV/Å. Atoms tagged 0 stayed where the potentials put them, and those tagged 2 moved as one body. The undoped stacks' and crystalline oxides' values were calculated beforehand in the DFT code, with the same PAW files. A threshold shift is the vacuum step of a blank, which is the same stack with a layer of HfO₂, less this stack's.", "check_against_measurements": "This method missed its check: for six elements, differences between mean shifts were 0.32 V off, where 0.25 was allowed and predicting no change gives 0.44. That supports a large change's direction, and not its size. The other quantities are unchecked. No measured shift was compared for Sn. Measured with Y alone, in other stacks: −0.14 V for 0.1 nm of its oxide, and −0.22 V for 0.7 nm (Zheng et al., IEEE Transactions on Electron Devices, 2022).", "limits": "There is no silicon channel, gate metal or fixed charge, and the layer was put at the interface by hand. The potentials have no explicit long-range electrostatics. PET-MAD's energies favour large dipoles more than r²SCAN's do, so it probably exaggerates differences between layers. The slab's free faces can set its gap. The melt's height is fixed by an assumed volume for each oxide, which the added thickness mostly repeats.", "note": "This is one small glass. Its step scatters from glass to glass by 0.6 to 1.2 V, depending on the layer, so only the mean of many is a prediction. A state's shares are as the DFT code divides it among the atoms, and another division would give other shares.", "zero_of_the_shifts": "The blank only adds HfO₂ to HfO₂, which should shift nothing, yet its vacuum step lies 0.26 ± 0.05 V from that of the stack with no layer, for an unknown cause. So the zero of these shifts is unsure by about that much, and those from the blank were mostly more negative than the measured ones. This layer's mean shift is negative from the blank and positive from the stack with no layer, so the calculation doesn't show which way it moves a threshold.", "threshold_shift_of_all_cells_V": {"mean": -0.056, "standard_error": 0.067, "cells": 123, "mean_from_the_stack_with_no_layer": 0.187}, "r2SCAN": {"vacuum_step_hafnia_less_silica_eV": -2.16, "slab_gap_eV": 2.799, "highest_filled_state_shares": {"Si": 0.03, "O": 0.96, "Hf": 0.0, "Sn": 0.0, "Y": 0.01}, "lowest_empty_state_shares": {"Si": 0.02, "O": 0.58, "Hf": 0.05, "Sn": 0.34, "Y": 0.01}, "threshold_shift_V": 0.068, "largest_force_left_eV_per_angstrom": 0.228, "dopants": {"Sn": {"effective_coordination_number": 5.23, "oxygen_bond_angstrom": 2.057, "share_of_its_oxygens_on_Si": 0.36, "share_of_its_oxygens_on_Hf": 0.64}, "Y": {"effective_coordination_number": 5.29, "oxygen_bond_angstrom": 2.29, "share_of_its_oxygens_on_Si": 0.46, "share_of_its_oxygens_on_Hf": 0.54}}, "Si_O_Si_bridges": 40, "oxygens_on_one_Si": 16, "O_O_bonds": 0}, "structure_from_the_learned_potentials": {"cell_angstrom": [10.5, 10.5, 29.0], "elements": "Si O Si Si Si O O O O Si O O Si O O O O O Si O O Si O O Si Si O Si O Si O O O O Si O O Si O Si O O O Si Si O Si Si Si O Si O O O Si O O O O O O O O Si O O O O O Si O O O Hf Hf Hf Hf Hf Hf O Hf O Hf O O O O O Hf Hf O O O O Hf O O O Hf O O O O O Hf O O O O Hf Hf Hf Hf O O O O O O O O Hf O Hf O O O Hf O O O O Hf O O O O Hf O Hf O O Hf O Sn O O Sn Sn O Sn O O Sn Sn O O O Y O Y O O O O O O", "tags": "11110110001110111110001100100110001001000111100100111100011001000011011112122121111121212221122221111212121121221211221111211221112211222222122211111111111111111111111", "positions_angstrom": [[9.47, 8.683, 11.902], [8.708, 10.093, 11.937], [7.07, 4.604, 13.351], [2.696, 7.912, 9.392], [8.864, 7.868, 6.369], [9.925, 1.899, 11.831], [1.25, 6.858, 13.31], [5.533, 2.681, 6.707], [7.373, 4.471, 6.067], [2.384, 2.802, 8.922], [5.372, 8.984, 15.821], [9.375, 3.905, 10.354], [5.945, 6.287, 11.187], [10.433, 10.126, 8.598], [3.284, 9.424, 9.324], [8.659, 1.182, 9.753], [9.116, 8.035, 10.435], [3.262, 1.635, 9.663], [7.974, 7.402, 9.456], [9.747, 3.645, 5.418], [7.304, 3.575, 8.511], [9.928, 2.061, 5.798], [7.022, 5.212, 11.877], [2.407, 7.634, 10.986], [4.35, 5.27, 8.827], [6.373, 3.944, 7.217], [2.795, 8.95, 13.473], [0.784, 9.171, 7.585], [3.167, 4.187, 8.707], [1.114, 3.903, 13.906], [5.344, 7.017, 12.471], [6.188, 0.344, 5.688], [8.029, 0.079, 7.533], [1.421, 7.861, 8.271], [0.108, 3.186, 11.116], [2.064, 2.247, 7.459], [4.922, 0.519, 8.04], [5.775, 0.639, 12.068], [10.311, 8.581, 6.448], [8.949, 4.845, 6.199], [3.718, 6.763, 8.906], [3.08, 0.965, 15.256], [8.285, 3.547, 13.478], [8.583, 4.43, 9.068], [4.153, 0.296, 9.44], [1.906, 10.106, 6.902], [2.13, 1.106, 6.326], [8.592, 1.087, 11.365], [5.07, 1.144, 6.54], [5.334, 5.141, 7.558], [6.278, 10.336, 16.043], [9.007, 1.56, 16.318], [5.22, 0.154, 10.62], [8.03, 5.823, 9.544], [7.746, 10.481, 5.928], [3.649, 1.097, 5.742], [9.071, 6.394, 5.694], [5.116, 5.219, 10.256], [4.66, 1.632, 12.725], [9.815, 1.931, 7.427], [0.899, 1.515, 5.327], [5.914, 1.162, 15.229], [9.45, 4.824, 7.756], [9.256, 0.728, 8.366], [8.181, 7.773, 7.854], [7.981, 8.925, 5.488], [7.258, 5.826, 14.482], [7.121, 1.57, 11.808], [8.751, 1.072, 5.21], [1.823, 8.111, 12.44], [6.534, 7.542, 10.227], [1.115, 2.947, 9.884], [10.088, 8.658, 18.235], [6.915, 9.151, 23.36], [6.67, 10.11, 19.461], [8.665, 6.567, 22.262], [5.163, 1.315, 22.259], [3.317, 5.074, 19.694], [5.163, 6.564, 22.263], [8.989, 7.818, 13.232], [8.73, 2.26, 18.35], [6.812, 5.791, 17.883], [4.439, 2.259, 14.529], [1.591, 1.062, 20.166], [1.662, 10.446, 23.73], [1.621, 6.374, 20.09], [10.418, 5.158, 21.782], [8.936, 1.221, 20.203], [10.414, 9.154, 23.361], [1.663, 6.565, 22.266], [10.411, 10.408, 21.777], [4.932, 3.392, 16.472], [4.853, 9.044, 19.431], [3.412, 10.403, 21.775], [10.414, 3.901, 23.363], [6.915, 2.428, 21.971], [1.662, 2.752, 23.787], [8.619, 3.866, 19.819], [1.484, 7.511, 18.213], [2.839, 8.817, 17.133], [8.638, 6.372, 20.06], [8.665, 8.002, 23.788], [4.782, 6.084, 15.994], [5.163, 10.444, 23.732], [8.602, 7.068, 18.083], [10.415, 7.684, 21.971], [1.57, 6.649, 16.138], [3.258, 6.381, 18.122], [8.662, 10.444, 23.736], [4.979, 2.247, 18.149], [8.665, 1.316, 22.261], [3.414, 9.151, 23.36], [1.619, 2.386, 18.533], [1.664, 8.005, 23.79], [5.154, 6.152, 20.127], [8.134, 3.937, 16.542], [6.916, 10.401, 21.776], [3.413, 7.677, 21.974], [4.834, 3.717, 19.55], [1.667, 3.763, 20.033], [0.009, 4.918, 14.672], [6.725, 4.717, 19.699], [10.413, 2.436, 21.968], [10.376, 4.857, 19.718], [1.708, 9.065, 19.604], [6.915, 7.678, 21.972], [8.661, 5.194, 23.733], [2.991, 5.241, 16.23], [7.112, 8.374, 18.541], [0.439, 9.234, 15.411], [5.164, 2.752, 23.785], [3.41, 5.151, 21.78], [10.41, 10.258, 19.614], [3.269, 1.148, 18.207], [6.911, 5.152, 21.777], [3.413, 2.428, 21.972], [5.162, 5.193, 23.735], [3.412, 3.9, 23.363], [8.665, 2.752, 23.789], [1.661, 1.317, 22.257], [9.0, 7.256, 16.131], [5.164, 8.003, 23.786], [6.914, 3.9, 23.361], [1.664, 5.195, 23.742], [6.38, 4.801, 16.029], [7.75, 9.716, 15.674], [5.768, 3.903, 14.101], [3.327, 10.272, 19.707], [9.261, 3.157, 15.122], [0.524, 2.506, 14.511], [2.506, 9.607, 15.327], [0.541, 9.025, 12.024], [5.167, 1.014, 20.071], [10.396, 7.023, 14.753], [9.512, 10.1, 16.57], [2.642, 4.072, 14.533], [6.112, 9.89, 12.992], [5.998, 0.375, 17.623], [5.061, 7.677, 17.694], [10.445, 6.102, 18.163], [6.594, 8.079, 13.871], [8.474, 0.051, 18.343], [0.389, 0.761, 17.941], [2.759, 3.885, 17.733], [0.954, 3.96, 12.288], [10.421, 3.374, 18.142], [6.846, 2.825, 18.564]]}, "structure_after_r2SCAN": {"cell_angstrom": [10.5, 10.5, 29.0], "elements": "Si O Si Si Si O O O O Si O O Si O O O O O Si O O Si O O Si Si O Si O Si O O O O Si O O Si O Si O O O Si Si O Si Si Si O Si O O O Si O O O O O O O O Si O O O O O Si O O O Hf Hf Hf Hf Hf Hf O Hf O Hf O O O O O Hf Hf O O O O Hf O O O Hf O O O O O Hf O O O O Hf Hf Hf Hf O O O O O O O O Hf O Hf O O O Hf O O O O Hf O O O O Hf O Hf O O Hf O Sn O O Sn Sn O Sn O O Sn Sn O O O Y O Y O O O O O O", "tags": "11110110001110111110001100100110001001000111100100111100011001000011011112122121111121212221122221111212121121221211221111211221112211222222122211111111111111111111111", "positions_angstrom": [[9.402, 8.771, 11.845], [8.624, 10.172, 11.968], [7.01, 4.785, 13.219], [2.694, 7.92, 9.357], [8.864, 7.868, 6.369], [9.884, 1.948, 11.832], [1.15, 6.896, 13.172], [5.533, 2.681, 6.707], [7.373, 4.471, 6.067], [2.384, 2.802, 8.922], [4.767, 9.272, 15.496], [9.311, 3.908, 10.32], [5.844, 6.417, 11.075], [10.433, 10.126, 8.598], [3.283, 9.431, 9.32], [8.651, 1.19, 9.748], [9.013, 8.126, 10.405], [3.25, 1.64, 9.673], [7.926, 7.434, 9.417], [9.747, 3.645, 5.418], [7.304, 3.575, 8.511], [9.928, 2.061, 5.798], [7.013, 5.52, 11.819], [2.346, 7.638, 10.923], [4.35, 5.27, 8.827], [6.373, 3.944, 7.217], [2.735, 8.966, 13.365], [0.784, 9.171, 7.585], [3.167, 4.187, 8.707], [0.947, 4.12, 13.766], [5.146, 7.177, 12.29], [6.188, 0.344, 5.688], [8.029, 0.079, 7.533], [1.421, 7.861, 8.271], [0.052, 3.21, 11.048], [2.064, 2.247, 7.459], [4.922, 0.519, 8.04], [5.698, 0.804, 12.004], [10.311, 8.581, 6.448], [8.949, 4.845, 6.199], [3.718, 6.763, 8.906], [2.87, 1.102, 14.928], [8.205, 3.718, 13.273], [8.552, 4.468, 9.044], [4.138, 0.305, 9.421], [1.906, 10.106, 6.902], [2.13, 1.106, 6.326], [8.542, 1.154, 11.351], [5.07, 1.144, 6.54], [5.334, 5.141, 7.558], [5.848, 10.48, 15.758], [8.715, 1.521, 15.861], [5.219, 0.19, 10.594], [8.012, 5.86, 9.533], [7.746, 10.481, 5.928], [3.649, 1.097, 5.742], [9.071, 6.394, 5.694], [5.105, 5.211, 10.254], [4.568, 1.836, 12.566], [9.815, 1.931, 7.427], [0.899, 1.515, 5.327], [5.485, 1.522, 15.378], [9.45, 4.824, 7.756], [9.256, 0.728, 8.366], [8.181, 7.773, 7.854], [7.981, 8.925, 5.488], [7.168, 5.978, 14.402], [7.076, 1.679, 11.769], [8.751, 1.072, 5.21], [1.756, 8.152, 12.341], [6.441, 7.613, 10.08], [1.085, 2.933, 9.854], [9.8, 8.468, 18.396], [6.547, 9.112, 22.996], [6.466, 10.185, 19.214], [8.297, 6.528, 21.897], [4.794, 1.276, 21.894], [2.973, 4.973, 19.34], [4.795, 6.525, 21.898], [8.888, 7.912, 13.158], [8.392, 2.193, 17.911], [6.564, 5.821, 17.612], [4.074, 2.534, 14.275], [1.264, 1.078, 19.798], [1.294, 10.407, 23.365], [1.257, 6.318, 19.739], [10.05, 5.119, 21.417], [8.352, 1.032, 19.814], [10.046, 9.114, 22.996], [1.295, 6.526, 21.901], [10.042, 10.368, 21.412], [4.519, 3.721, 16.192], [4.615, 9.069, 19.296], [3.043, 10.364, 21.41], [10.046, 3.862, 22.998], [6.546, 2.389, 21.606], [1.293, 2.713, 23.422], [8.297, 3.755, 19.465], [1.171, 7.523, 18.004], [2.624, 8.883, 17.062], [8.291, 6.262, 19.74], [8.297, 7.963, 23.423], [4.605, 6.324, 15.742], [4.795, 10.404, 23.367], [8.335, 7.118, 17.894], [10.046, 7.645, 21.606], [1.362, 6.787, 15.955], [2.997, 6.385, 17.88], [8.293, 10.405, 23.371], [4.731, 2.199, 17.624], [8.297, 1.277, 21.896], [3.046, 9.112, 22.995], [1.305, 2.35, 18.121], [1.295, 7.966, 23.425], [4.836, 6.12, 19.758], [7.846, 3.907, 16.289], [6.547, 10.362, 21.411], [3.045, 7.638, 21.609], [4.505, 3.691, 19.074], [1.313, 3.709, 19.668], [-0.181, 5.1, 14.526], [6.406, 4.643, 19.356], [10.045, 2.396, 21.603], [10.036, 4.781, 19.339], [1.451, 9.088, 19.358], [6.546, 7.639, 21.607], [8.292, 5.154, 23.368], [2.837, 5.386, 16.005], [6.854, 8.388, 18.395], [0.363, 9.336, 15.169], [4.796, 2.712, 23.42], [3.042, 5.112, 21.415], [10.112, 10.254, 19.255], [3.0, 1.174, 17.827], [6.543, 5.113, 21.412], [3.044, 2.389, 21.607], [4.793, 5.154, 23.37], [3.044, 3.861, 22.998], [8.297, 2.713, 23.424], [1.293, 1.278, 21.892], [8.88, 7.778, 15.978], [4.796, 7.964, 23.421], [6.546, 3.86, 22.996], [1.295, 5.156, 23.377], [6.136, 4.918, 15.79], [7.248, 9.77, 15.362], [5.666, 4.069, 13.881], [3.06, 10.278, 19.322], [9.111, 3.254, 14.925], [0.43, 2.722, 14.437], [2.566, 9.677, 15.206], [0.476, 9.087, 11.936], [4.847, 1.048, 19.712], [10.298, 7.221, 14.597], [9.168, 10.033, 16.057], [2.522, 4.233, 14.278], [5.928, 10.128, 13.048], [5.719, 0.297, 17.395], [4.807, 7.664, 17.655], [10.088, 6.027, 17.772], [6.337, 8.191, 13.727], [8.29, -0.025, 17.846], [0.142, 0.703, 17.562], [2.331, 3.958, 17.364], [0.832, 4.101, 12.162], [10.073, 3.302, 17.754], [6.53, 2.796, 18.173]]}, "run_times": ["melt and quench of 2 cells with the learned potential PET-MAD, 64 runs (167 atoms): 2,192 to 5,399 s each on 4 vCPUs (AMD EPYC, Intel Xeon).", "r²SCAN relaxation, 127 runs (167 atoms): 117 to 1,279 s each on 16 vCPUs (AMD EPYC, Intel Xeon).", "HSE06 single point, 4 runs (167 atoms): 496 to 995 s each on 16 vCPUs (AMD EPYC, Intel Xeon)."]}